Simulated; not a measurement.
{"formula": "Zr3SnO8", "space_group": "P-43m", "property": "large polarons", "method": {"name": "r²SCAN, by Fröhlich's model and Feynman's solution of it, from the band masses, the Born charges and the vibrations at Γ", "program": "dft", "known_error": "In our tests on six simple semiconductors and halides, the electrons' coupling lay within 20% of the value that follows from measurements in five (listed by Devreese, arXiv:cond-mat/0004497) and was half of it in CuCl (whose measured phonon we took from memory), and holes, edges of d or f bands and compounds of Pb, Bi or Po weren't tested."}, "notes": ["Spin–orbit coupling is left out. Where an edge is made of the levels of Sn, other than s levels, it can change that carrier's mass severalfold, and the other values change with the mass.", "Masses are in electron masses, at the polar phonons' energy from each band edge, and α is the Fröhlich coupling. The model leaves out short-range forces, which can trap a carrier whatever its α.", "Here k is in the reciprocal vectors of the cell that is given.", "The remaining notes are on the crystal's structure and ground state.", "The gap in r²SCAN is typically 20 to 30% too narrow, by our tests."], "values": {"electron_frohlich_coupling": 3.35, "electron_polaron_binding_meV": 238, "electron_polaron_mass_m_e": 4.2, "hole_frohlich_coupling": 5.31, "hole_polaron_binding_meV": 390, "hole_polaron_mass_m_e": null, "mean_longitudinal_polar_phonon_meV": 68}, "structure": {"cell": {"a": 5.128}, "sites": [["Zr", "3c", 0, 0.5, 0.5], ["Sn", "1a", 0, 0, 0], ["O", "4e", 0.2219, 0.2219, 0.2219], ["O", "4e", 0.711, 0.711, 0.711]], "relaxed_in": "r²SCAN", "starting_structure": "a calculated one from the Alexandria database"}, "ground_state": {"method": "r²SCAN", "program": "dft", "energy_above_hull_meV_per_atom": 48, "magnetic_order": "none"}, "notes_on_the_results": {"notes": ["ε∞ is 5.00 and ε₀ is 35.3, and 1/ε∞ − 1/ε₀, as a mean over directions, is 0.172. The longitudinal polar modes that screen most lie between 32 and 90 meV.", "Electrons, at Γ: the conductivity mass is 2.0, and α uses ⟨√m⟩² = 1.8, over 2 bands. Summed over the polar modes, α is 3.35, and with a mean phonon of 68 meV the length √(ħ/2mω) is 5.6 Å. The polaron is bound by 238 meV, and its mass is 4.2. The bands' mixing, which is left out, would make the polaron heavier. So heavy a carrier, with so short a length, may really be a small polaron, which this model doesn't describe. Another valley at M, 0.14 eV further from the gap, is left out.", "Holes, at a point near k = (0.5, 0.03, 0.03): the conductivity mass is 3.7, and α uses ⟨√m⟩² = 4.5, over 2 bands. Summed over the polar modes, α is 5.31, and with a mean phonon of 68 meV the length √(ħ/2mω) is 3.5 Å. The polaron is bound by 390 meV, and its mass is 21. With the band's anisotropy, the coupling adds to the polaron's mass, to first order, as α = 6.14 would in a round band. The bands' mixing, which is left out, would make the polaron heavier. By direction and band, the masses run from about 0.98 to 15 or more, so one mass stands for them only roughly. The polaron's mass counts as no value, since at so strong a coupling it rises steeply with any error in α, and the carrier may trap itself. Many carriers would lie further from the edge than the band was followed, so the conductivity mass and the polaron's mass are rough.", "Each band within 0.12 eV of an edge is calculated out to 0.4 Å⁻¹ from it, and interpolated smoothly between the calculated directions. The conductivity mass is from the carriers' mean squared speed in those bands, by Boltzmann's weights. Their kT is set to two fifths of the phonons' energy, so that a parabolic band's current would be carried at that energy.", "For the coupling and the range of masses, a band is taken as a parabola in each direction, which understates α and the polaron's mass where it flattens further out. Where it doesn't reach the phonons' energy, the parabola is fitted where it comes nearest to that, and is rough. In the coupling, a split-off band counts by its Boltzmann factor at 300 K, or is left out if it's over 0.04 eV away and flat in some direction. A polaron's mass is the conductivity mass times the factor that Feynman's whole solution gives for the ellipsoid that best fits its band."]}, "run_times": {"this_property": ["r²SCAN DFPT Γ-point phonons, permittivity and Born charges with their ground state (12 atoms, 5×5×5 k-mesh, further k-points of its own for the field's response): 49 s on 4 vCPUs (Intel Xeon 6975P-C).", "r²SCAN single point with band energies, 6 runs (12 atoms, 5×5×5 k-mesh): from 6 s (bands at 4 k-points) to 20 s (bands at 99 k-points) on 4 vCPUs (AMD EPYC), summing to 59 s.", "Together these used 7.2 vCPU-minutes."]}}